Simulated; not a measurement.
{"formula": "Na2PdSe2", "space_group": "Cmc2_1", "property": "Seebeck coefficient against doping and temperature", "of": {"carriers": "holes"}, "method": {"name": "Boltzmann equation at a constant relaxation time, on HSE06's bands with spin–orbit coupling, as our own script fitted them to its levels and r²SCAN's", "program": "The DFT code and BoltzTraP2 26.3.1", "known_error": "In our tests on 16 doped crystals with gaps under 1 eV in r²SCAN, it missed 66 measured coefficients by 20 μV/K in the median, and nine in ten by under 70. Our checks add no k-points between the lines that a note describes, so a value can occasionally be off by several times what they show, above all where many bands cross near an edge, as in a supercell."}, "notes": ["Each mass is that of one parabolic band with as many holes and the same conductivity or Seebeck coefficient.", "The values without an axis are for grains of all orientations side by side.", "While one sign of carrier conducts, the coefficient depends on how the relaxation time changes with energy, and not on its length. The second set of values has scattering in proportion to the density of states, which in doped crystals missed measurements by more, nearly always falling short, and sometimes had the wrong sign.", "Doping only moves the Fermi level in the static crystal's bands, which is crude at 10²¹ per cm³. Phonon drag and polarons are left out, and whether the crystal can be so doped or so heated isn't calculated."], "caution": "Some of these results are doubtful; see the notes after them.", "structure": {"cell": {"a": 3.711, "b": 10.707, "c": 11.319}, "sites": [["Na", "4a", 0, 0.0634, 0], ["Na", "4a", 0, 0.3242, 0.2205], ["Pd", "4a", 0, 0.3648, 0.8788], ["Se", "4a", 0, 0.0468, 0.2592], ["Se", "4a", 0, 0.2225, 0.4998]], "relaxed_in": "r²SCAN", "starting_structure": "a calculated one from the Materials Project"}, "values": {"net_doping_per_cm3": [1e+18, 1e+19, 1e+20, 1e+21], "seebeck_coefficient_microvolt_per_K": {"300 K": [562, 366, 186, 59], "600 K": [666, 468, 275, 112], "900 K": [726, 529, 334, 158]}, "seebeck_coefficient_with_scattering_by_density_of_states_microvolt_per_K": {"300 K": [487, 293, 127, 24], "600 K": [593, 396, 206, 49], "900 K": [649, 453, 258, 83]}, "seebeck_coefficient_by_axis_microvolt_per_K": {"a": {"300 K": [588, 391, 206, 85], "600 K": [715, 517, 324, 168], "900 K": [791, 596, 400, 220]}, "b": {"300 K": [553, 357, 178, 52], "600 K": [652, 454, 261, 93], "900 K": [703, 505, 309, 126]}, "c": {"300 K": [558, 362, 182, 46], "600 K": [649, 451, 256, 74], "900 K": [690, 492, 295, 104]}}, "conductivity_over_relaxation_time_1e18_per_ohm_m_s": {"300 K": [0.024, 0.24, 2.4, 22], "600 K": [0.023, 0.23, 2.3, 20], "900 K": [0.02, 0.2, 2.0, 17]}, "conductivity_over_relaxation_time_by_axis_1e18_per_ohm_m_s": {"a": {"300 K": [0.014, 0.14, 1.5, 19], "600 K": [0.017, 0.17, 1.7, 21], "900 K": [0.02, 0.2, 2.0, 22]}, "b": {"300 K": [0.022, 0.22, 2.1, 17], "600 K": [0.019, 0.19, 1.8, 14], "900 K": [0.015, 0.15, 1.5, 12]}, "c": {"300 K": [0.038, 0.38, 3.7, 30], "600 K": [0.033, 0.33, 3.2, 24], "900 K": [0.026, 0.26, 2.5, 19]}}, "undoped_seebeck_coefficient_microvolt_per_K": {"900 K": -404}, "undoped_seebeck_coefficient_with_scattering_by_density_of_states_microvolt_per_K": {"900 K": -484}, "undoped_seebeck_coefficient_by_axis_microvolt_per_K": {"a": {"900 K": -724}, "b": {"900 K": 441}, "c": {"900 K": null}}, "undoped_conductivity_over_relaxation_time_1e18_per_ohm_m_s": {"900 K": 0.0011}, "undoped_conductivity_over_relaxation_time_by_axis_1e18_per_ohm_m_s": {"a": {"900 K": 0.0021}, "b": {"900 K": 0.00035}, "c": {"900 K": 0.00077}}, "undoped_carriers_of_each_sign_per_cm3": {"900 K": 1.6e+16}, "fermi_level_below_the_valence_band_top_eV": {"300 K": [-0.1, -0.04, 0.04, 0.19], "600 K": [-0.26, -0.14, -0.01, 0.17], "900 K": [-0.45, -0.27, -0.09, 0.13]}, "conductivity_mass_in_electron_masses": {"300 K": [1.2, 1.2, 1.2, 1.3], "600 K": [1.2, 1.2, 1.2, 1.4], "900 K": [1.4, 1.4, 1.4, 1.6]}, "seebeck_mass_in_electron_masses": {"300 K": [1.7, 1.7, 1.8, 2.0], "600 K": [1.9, 1.9, 1.9, 2.1], "900 K": [2.0, 2.0, 2.1, 2.2]}, "highest_power_factor_over_relaxation_time_1e10_W_per_m_K2_s": {"300 K": 9.5, "600 K": 26, "900 K": 43}, "doping_at_that_power_factor_per_cm3": {"300 K": 3e+20, "600 K": 6e+20, "900 K": 1e+21}, "seebeck_coefficient_at_that_power_factor_microvolt_per_K": {"300 K": 121, "600 K": 141, "900 K": 158}, "gap_of_these_bands_eV": 1.54}, "ground_state": {"method": "r²SCAN", "program": "dft", "energy_above_hull_meV_per_atom": 0, "magnetic_order": "none"}, "notes_on_the_results": {"notes": ["The bands are r²SCAN's, corrected by a fit to HSE06's own levels at 53 k-points. Near the edges the fit misses a point that is left out of it by about 12 meV, on average.", "The bands have a gap of 1.54 eV, against a gap of 0.90 eV in r²SCAN with spin–orbit coupling.", "Within 0.3 eV of their top, the valence bands have maxima at the zone-boundary point k = (0, 1, 0) (one valley), at the zone-boundary point k = (0, 1, 0) (one valley, 0.04 eV lower) and at the zone-boundary point k = (0.5, 0.5, 0) (2 valleys, 0.30 eV lower). Here k is in the reciprocal axes of the conventional cell. Valleys with a barrier of under 15 meV between them count as one. Where two bands cross, the interpolation can make the crossing look like a valley.", "The sums count the calculated bands' states within 1.2 eV of the band edges, with BoltzTraP2's limit on the Fermi function's argument (fd._FD_XMAX) set to 60. For the second set, our script finds the mean squared velocity at each energy in bins of 0.005 meV, on up to eight randomly shifted k-meshes.", "BoltzTraP2 interpolated the bands from 637 k-points that symmetry leaves distinct, and misses further points near the edges by about 1 meV. The crystal's lattice planes lie up to 11.3 Å apart, so each k-point near a band edge was put on a line of 12 across the zone, at right angles to those planes. As a check, the sums were repeated with lines of half as many, and with a Fourier series that is smoother from one line to the next, each time with other random shifts. That changes the given tables of Seebeck coefficients and conductivities by 5% or less, with a coefficient's size taken as at least 86 μV/K and at most 500. Any that it changes by over 5%, or doesn't give, is null, as is an axis's coefficient wherever its conductivity is. So is any mass or power factor that rests on one, or itself changes by over 10%, or whose best doping isn't settled.", "The undoped values hang on the gap, and the coefficient above all on the assumption that electrons and holes have the same relaxation time. At 900 K they hold only for a perfect crystal, since a real one's defects can outnumber so few carriers. At 300 and 600 K so few carriers cross the gap that they aren't given.", "The highest power factor is sought among the dopings of 10¹⁷ to 10²¹ per cm³ that give the coefficient the carriers' own sign, and leave the Fermi level within 0.5 eV of the gap. At 900 K it is still rising at one of those limits.", "The remaining notes are on the crystal's structure and ground state.", "An estimate puts this formula's other structure higher. It rests on a stored DFT result in the DFT code's r²SCAN+rVV10, shifted by a fit to the scale of the DFT code's r²SCAN. Only the shift depends on a structure that a learned potential relaxed.", "At its size, the gap in r²SCAN is typically 20 to 40% too narrow, by our tests, and can be under half the real one."]}, "run_times": {"this_property": ["r²SCAN+SOC single point with band energies, 8 runs (10 atoms, 48 k-points): from 11 s (bands at 13 k-points) to 51 s (bands at 76 k-points) on 16 vCPUs, summing to 3.5 min.", "Gaussian-process model of a hybrid's correction to the bands, 4 runs: 2 s each on 4 vCPUs (AMD EPYC), summing to 8 s.", "HSE06+SOC single point with band energies, 4 runs (10 atoms, 24 k-points, light settings): from 85 s to 3.4 min (both of those: bands at 12 k-points) on 16 vCPUs, summing to 9.6 min.", "r²SCAN+SOC single point with band energies, 3 runs (10 atoms, 48 k-points): from 82 s (bands at 98 k-points) to 84 s (bands at 97 k-points) on 16 vCPUs (Intel Xeon), summing to 4.1 min.", "BoltzTraP2, band interpolation and Boltzmann transport, 3 runs (10 atoms, 16 bands): from 25 s (486 irreducible k-points) to 26 s (637 irreducible k-points) on 4 vCPUs (AMD EPYC), summing to 76 s.", "BoltzTraP2, band interpolation and search for valleys (10 atoms, 16 bands, 350 irreducible k-points): 4 s on 4 vCPUs (AMD EPYC).", "Together these used 4.7 vCPU-hours."]}}